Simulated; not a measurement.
{"formula": "InNb6Te3Se5", "space_group": "P-6", "property": "plasma frequency and Fermi velocity", "method": {"name": "r²SCAN", "program": "The DFT code and BoltzTraP2 26.3.1", "known_error": "In our tests on 28 metals, its plasma frequencies missed the measured ones by 13% in the median and were mostly too high, most of all in the magnets Fe and FeSn, at 1.7 and 2.6 times the measured."}, "notes": ["BoltzTraP2 interpolated the bands from 210 irreducible k-points. The sums over the Fermi surface are at 300 K, without spin–orbit coupling. The plasma frequency is Drude's, unscreened. All electrons are taken to have one mean free path λ, which isn't calculated. Correlations that make electrons heavier are left out."], "caution": "Some of these results are doubtful; see the notes after them.", "values": {"plasma_frequency_eV": 1.93, "rms_fermi_velocity_1e5_m_per_s": 3.41, "resistivity_times_mean_free_path_1e-16_ohm_m2": 48.2, "lowest_plasma_frequency_eV": 0.6, "highest_plasma_frequency_eV": 3.23, "resistivity_times_mean_free_path_along_best_axis_1e-16_ohm_m2": 17.8, "resistivity_times_mean_free_path_along_worst_axis_1e-16_ohm_m2": 333}, "structure": {"cell": {"a": 10.337, "c": 3.551}, "sites": [["In", "1a", 0, 0, 0], ["Nb", "3j", 0.4856, 0.1115, 0], ["Nb", "3k", 0.1022, 0.6053, 0.5], ["Te", "3k", 0.0573, 0.3149, 0.5], ["Se", "1c", "1/3", "2/3", 0], ["Se", "1f", "2/3", "1/3", 0.5], ["Se", "3j", 0.3539, 0.296, 0]], "relaxed_in": "r²SCAN", "starting_structure": "a calculated one, made by putting other elements into a structure from the Materials Project or the Crystallography Open Database and relaxing it with the learned potential PET-OMat"}, "ground_state": {"method": "r²SCAN", "program": "dft", "energy_above_hull_meV_per_atom": 21, "magnetic_order": "none"}, "notes_on_the_results": {"notes": ["The plasma frequency is 0.60 eV in the ab plane and 3.23 along c, with a root mean square of 1.93. On their own k-mesh, these sums have 0.27 states per eV and atom at the Fermi level.", "The resistivity times λ is 333 × 10⁻¹⁶ Ω m² in the ab plane and 17.8 along c, with a harmonic mean of 48.2.", "Its free electrons move almost only along one direction. Such a metal often opens a gap by a Peierls distortion, which needs a larger cell or less symmetry than the relaxation allows."]}, "run_times": {"this_property": ["r²SCAN single point with band energies, 5 runs (15 atoms, 176 k-points): from 9 s (bands at 35 k-points) to 65 s (bands at 320 k-points) on 16 vCPUs, summing to 3.4 min.", "BoltzTraP2, band interpolation and Boltzmann transport, 3 runs (15 atoms, 4 bands): from 3 s (90 irreducible k-points) to 4 s (35 irreducible k-points) on 4 vCPUs (AMD EPYC), summing to 10 s.", "Together these used 54 vCPU-minutes."]}}